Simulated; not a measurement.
{"formula": "Cs2Cd3I8", "space_group": "Cm", "property": "relaxed structure and formation energy", "method": {"name": "r²SCAN+rVV10", "program": "our DFT code"}, "notes": ["A learned potential took the relaxation's first steps, and DFT finished it. No distortion of lower symmetry was looked for, except any that an order of spins or orbitals brings, so the crystal may be unstable against one.", "The values with spin–orbit coupling rest on a further run, with no atom moved. All the others leave it out. In our tests on six compounds, our DFT code and VASP differed by 0.01 eV per atom on average in the coupling's effect on the formation energy.", "The hull is built from a list of measured and predicted phases of these elements, in the same method. Most of those were relaxed by a learned potential and then loosely by DFT, which in a few left the potential's cell as it was.", "A label such as Cd1 counts that element's sites, in the structure's order.", "The formation energy is relative to bcc Cs, hcp Cd and solid I₂.", "Our list of phases has no other structure of this formula, so none was compared.", "The gap of a halide in r²SCAN+rVV10 is typically 25 to 35% too narrow, by our tests.", "With spin–orbit coupling a gap in r²SCAN+rVV10 is usually too narrow, so it needn't be nearer the real one than the gap without."], "caution": "Some of these results are doubtful; see the notes after them.", "structure": {"cell": {"a": 7.403, "b": 21.877, "c": 7.681, "beta": 109.85}, "sites": [["Cs", "4b", 0, 0.1291, 0], ["Cd", "2a", 0.2579, 0, 0.5466], ["Cd", "4b", 0.3722, 0.1955, 0.632], ["I", "2a", 0.3111, 0, 0.9169], ["I", "2a", 0.8949, 0, 0.2905], ["I", "4b", 0.4648, 0.3077, 0.4929], ["I", "4b", 0.4844, 0.0962, 0.4641], ["I", "4b", 0.5082, 0.1938, 1.0092]], "relaxed_in": "r²SCAN+rVV10", "before_relaxation": {"source": "a guess, made by putting other elements into another crystal's structure, and relaxing or resizing it with learned potentials", "space_group": "Cm", "cell": {"a": 7.485, "b": 22.155, "c": 7.98, "beta": 108.84}, "sites": [["Cs", "4b", 0, 0.1348, 0], ["Cd", "2a", 0.2184, 0, 0.503], ["Cd", "4b", 0.349, 0.1925, 0.6182], ["I", "2a", 0.2327, 0, 0.8505], ["I", "2a", 0.8711, 0, 0.2456], ["I", "4b", 0.447, 0.3052, 0.4906], ["I", "4b", 0.4488, 0.0967, 0.4376], ["I", "4b", 0.4976, 0.1899, 0.9797]]}}, "values": {"formation_energy_eV_per_atom": -1.037, "energy_above_hull_meV_per_atom": 18, "cohesive_energy_eV_per_atom": 2.36, "band_gap_eV": 2.97, "gap_is_direct": true, "least_direct_gap_eV": 2.97, "density_g_per_cm3": 4.59, "volume_Å3_per_atom": 45.0, "magnetic_order": "none", "formation_energy_with_spin_orbit_eV_per_atom": -1.024, "band_gap_with_spin_orbit_eV": 2.66, "least_direct_gap_with_spin_orbit_eV": 2.66, "dimensions_of_bonding": 3, "is_polar": true, "nearest_neighbours_Å": {"Cd–I": 2.73, "Cs–I": 3.83}, "neighbours": {"Cs": "9 I at 3.83 to 4.62 Å", "Cd1 and Cd2": "4 I at 2.73 to 2.89 Å [CdI₄ tetrahedron, angles 93 to 120°]", "I1 and I2": "1 Cd at 2.74 Å and 2 Cs at 3.83 to 3.84 Å", "I3": "2 Cd at 2.84 and 2.85 Å (101° apart) and 2 Cs at 4.06 and 4.12 Å", "I4": "2 Cd at 2.79 and 2.89 Å (100° apart) and 2 Cs at 4.17 and 4.62 Å", "I5": "1 Cd at 2.73 Å and 3 Cs (1 at 3.87, 1 at 3.93 and 1 at 4.00 Å)"}, "lowest_mixture_of_other_formulas": [{"formula": "Cs2CdI4", "space_group": "P2_1/m", "share_of_atoms": 0.538, "formation_energy_eV_per_atom": -1.352, "structure_is_from": "the Materials Project"}, {"formula": "CdI2", "space_group": "P6_3mc", "share_of_atoms": 0.462, "formation_energy_eV_per_atom": -0.71, "structure_is_from": "the Materials Project"}], "energy_above_that_mixture_meV_per_atom": 18}, "notes_on_the_results": {"notes": ["The crystal's relaxation moved far from the starting structure.", "Through its 4 I, Cd1 shares corners with 2 Cd (Cd–I–Cd 100°). Through its 4 I, Cd2 shares corners with 3 Cd (Cd–I–Cd 100 to 101°). That count leaves out Cs.", "No moments survive from a start with parallel spins.", "The band gap is direct, at Γ."], "on_the_method": {"known_error": "On compounds with a large volume per atom in our tests, it missed measured formation enthalpies by 0.06 eV per atom and volumes by 1.7% on average. Its competing phases and elements may have used any of our builds. Put on one zero, their energies agreed within 0.13 meV per atom in nine of ten, but about one magnetic run in fifty ended in another state."}}, "run_times": {"relaxation_and_ground_state": ["The learned potential PET-MAD, first guess at the structure, which DFT may not use (13 atoms): 12 s on 4 vCPUs (AMD EPYC).", "Our DFT code, r²SCAN+rVV10 single point, 2 runs (13 atoms): 18 s (12 k-points) and 74 s (15 k-points, spin-polarised) on 4 vCPUs (Intel Xeon).", "Our DFT code, r²SCAN+rVV10 relaxation, 2 runs (13 atoms): 26 s (75 k-points, 2 steps) and 41 s (15 k-points, 8 steps) on 16 vCPUs (Intel Xeon).", "Our DFT code, r²SCAN+rVV10 single point with band energies (13 atoms, 20 k-points, bands at 53 k-points): 39 s on 16 vCPUs (Intel Xeon).", "Our DFT code, r²SCAN+rVV10 single point with band energies (13 atoms, 20 k-points, bands at 5 k-points): 30 s on 4 vCPUs (Intel Xeon).", "Our DFT code, r²SCAN+rVV10+SOC single point with band energies, 2 runs (13 atoms, 12 k-points): 37 s (bands at 9 k-points) and 48 s (with a search for the band edges over many further k-points) on 16 vCPUs (Intel Xeon).", "Together these used 60 vCPU-minutes."]}}